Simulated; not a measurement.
{"material": "amorphous SiO₂/largely crystalline HfO₂ with an oxide layer of 50% Gd and 50% P", "family": "dipole layers between amorphous silica and largely crystalline hafnia", "design": {"dopant": "P", "codopant": "Gd", "share": 50}, "added_cations_1e14_per_cm2": {"Gd": 3.63, "P": 3.63}, "method": "Learned potentials made this structure. NEP89 quenched the two films, and PET-MAD relaxed them, and then, with every mass set to 25 u, melted the middle of the stack at 5000 K, held it at 3200 K for 4.5 ps, cooled it to 1400 K in 9 ps and then to 100 K, and relaxed it. r²SCAN in VASP at 420 eV (PAW, Γ point, dipole correction) then relaxed it for up to 12 steps, towards 0.12 eV/Å. Atoms tagged 0 stayed where the potentials put them, and those tagged 2 moved as one body. A threshold shift is the vacuum step of a blank, which is the same stack with a layer of HfO₂, less this stack's. The learned potential is poor for open 4f shells, so it melted Y in place of Gd, and only the DFT relaxation tells the two apart. There Gd is trivalent, with its 4f electrons held in the core, so their levels are left out of the gap. In trials with P alone, no chain of bonds joined the silica to the hafnia in 3 of 16 cells. The shift of such a cell is that of two separate faces with the oxide between them, and not of a bonded gate stack. Our DFT code has no PAW file of Eu, Gd or Yb with 4f in the core, so VASP calculated these cells. The undoped ones are our DFT code's.", "check_against_measurements": "This method missed its check: for six elements, differences between mean shifts were 0.32 V off, where 0.25 was allowed and predicting no change gives 0.44. That supports a large change's direction, and not its size. The other quantities are unchecked. Measured with Gd alone, in other stacks: about −0.35 V from a cap of unknown dose, though +0.11 V without the gate's silicon overlayer (Caraveo-Frescas et al., Applied Physics Letters, 2012). No measured shift was compared for P.", "limits": "There is no silicon channel, gate metal or fixed charge, and the layer was put at the interface by hand. The potentials have no explicit long-range electrostatics. PET-MAD's energies favour large dipoles more than r²SCAN's do, so it probably exaggerates differences between layers. The slab's free faces can set its gap. The melt's height is fixed by an assumed volume for each oxide, which the added thickness mostly repeats.", "note": "This is one small glass. Its step scatters from glass to glass by 0.6 to 1.2 V, depending on the layer, so only the mean of many is a prediction. A state's shares are of its weight inside VASP's PAW spheres, and another division would give other shares.", "zero_of_the_shifts": "The blank only adds HfO₂ to HfO₂, which should shift nothing, yet its vacuum step lies 0.26 ± 0.05 V from that of the stack with no layer, for an unknown cause. So the zero of these shifts is unsure by about that much, and those from the blank were mostly more negative than the measured ones.", "threshold_shift_of_all_cells_V": {"mean": -0.364, "standard_error": 0.089, "cells": 127, "mean_from_the_stack_with_no_layer": -0.092}, "r2SCAN": {"vacuum_step_hafnia_less_silica_eV": -0.321, "slab_gap_eV": 4.022, "highest_filled_state_shares": {"O": 0.9, "Si": 0.0, "Hf": 0.09, "Gd": 0.0, "P": 0.0}, "lowest_empty_state_shares": {"O": 0.14, "Si": 0.0, "Hf": 0.86, "Gd": 0.01, "P": 0.0}, "threshold_shift_V": -1.356, "largest_force_left_eV_per_angstrom": 0.156, "dopants": {"Gd": {"effective_coordination_number": 4.88, "oxygen_bond_angstrom": 2.255, "share_of_its_oxygens_on_Si": 0.17, "share_of_its_oxygens_on_Hf": 0.61}, "P": {"effective_coordination_number": 3.91, "oxygen_bond_angstrom": 1.539, "share_of_its_oxygens_on_Si": 0.0, "share_of_its_oxygens_on_Hf": 0.69}}, "Si_O_Si_bridges": 47, "oxygens_on_one_Si": 2, "O_O_bonds": 0}, "structure_from_the_learned_potentials": {"cell_angstrom": [10.5, 10.5, 30.0], "elements": "O O O O Si O O Si Si Si O O Si O O O O Si Si O O O O O Si Si O Si O O O O O Si Si Si O Si Si Si Si O O O O O O Si O O O O O O O O O O Si Si Si O O Si O O Si O O O Si O O O Hf O O Hf O O O Hf O O Hf O Hf Hf O O O O Hf Hf Hf O O O Hf Hf O O O O O O O Hf Hf Hf Hf O O Hf Hf O O O O Hf O O Hf Hf O Hf O Hf O O O Hf O O O O O O Hf O O O O O O O Gd P O O P Gd O Gd O O O P O O O O O P Gd O O O", "tags": "010010111110011101101110100110101000000001110010011010100001000001101110212112121222212221121112211222222211111112221111121121121212121222221211111111111111111111111111", "positions_angstrom": [[6.782, 2.084, 7.604], [9.57, 8.245, 10.887], [2.41, 1.189, 8.401], [6.141, 0.869, 5.364], [1.827, 4.963, 11.976], [6.708, 7.78, 6.632], [5.382, 7.349, 12.421], [10.431, 0.744, 11.652], [10.149, 5.039, 9.896], [6.54, 8.436, 11.956], [0.57, 4.562, 13.019], [4.824, 8.987, 5.485], [7.979, 6.825, 7.05], [5.071, 4.675, 12.308], [4.575, 6.093, 10.162], [1.081, 5.422, 10.618], [10.348, 5.186, 8.286], [2.438, 0.345, 9.818], [8.479, 7.45, 9.98], [9.706, 1.882, 8.006], [1.381, 0.86, 10.937], [2.226, 5.605, 16.09], [8.841, 5.899, 10.309], [5.014, 4.557, 7.801], [5.247, 0.686, 11.192], [10.426, 5.354, 6.67], [1.465, 5.712, 6.218], [9.74, 3.592, 12.396], [2.135, 9.31, 9.426], [2.702, 5.34, 8.496], [9.81, 3.672, 10.763], [10.083, 3.88, 6.114], [10.327, 2.052, 12.701], [9.359, 0.531, 8.841], [7.016, 2.098, 5.991], [4.957, 0.007, 6.092], [5.346, 5.989, 5.542], [6.513, 0.741, 8.461], [1.21, 9.049, 8.124], [5.143, 7.518, 6.152], [9.977, 2.309, 6.46], [7.0, 7.93, 10.469], [10.137, 9.991, 12.616], [8.47, 3.96, 13.237], [9.336, 6.486, 6.175], [7.905, 10.429, 8.479], [3.846, 0.302, 10.544], [2.366, 6.455, 7.369], [0.948, 1.643, 6.125], [5.873, 9.917, 11.96], [6.196, 1.146, 9.979], [7.331, 5.355, 7.24], [10.244, 7.426, 13.505], [8.602, 1.874, 5.651], [4.175, 3.553, 10.038], [1.222, 7.476, 7.915], [6.362, 3.542, 5.591], [3.753, 7.246, 7.015], [2.174, 0.802, 6.805], [4.505, 6.149, 11.797], [5.979, 4.816, 6.521], [10.334, 9.829, 8.4], [5.356, 10.391, 7.69], [4.13, 4.898, 9.117], [1.809, 9.721, 6.777], [2.923, 6.137, 12.305], [4.266, 3.389, 11.662], [3.577, 0.885, 5.984], [9.37, 0.837, 10.434], [2.688, 3.56, 12.099], [9.509, 8.462, 12.548], [8.545, 7.534, 8.37], [7.595, 5.636, 22.809], [0.407, 2.362, 18.326], [2.343, 6.755, 23.106], [2.281, 6.594, 20.979], [7.436, 7.318, 18.143], [9.345, 1.504, 23.107], [8.68, 9.473, 20.352], [7.593, 8.162, 22.617], [10.14, 0.665, 16.01], [4.093, 4.172, 24.206], [4.085, 2.915, 22.623], [5.843, 8.128, 24.569], [2.343, 1.507, 23.107], [0.382, 3.713, 16.105], [5.845, 6.754, 23.101], [4.092, 9.421, 24.204], [2.346, 5.321, 24.636], [2.854, 5.806, 18.566], [5.284, 6.122, 18.414], [0.59, 8.162, 22.62], [7.5, 7.589, 20.223], [0.436, 0.112, 17.988], [4.155, 2.322, 20.298], [5.846, 5.32, 24.63], [0.591, 2.913, 22.625], [6.316, 9.54, 19.717], [7.723, 3.779, 20.64], [5.844, 1.504, 23.106], [9.344, 2.877, 24.578], [2.341, 8.129, 24.575], [5.843, 0.068, 24.632], [2.344, 0.07, 24.634], [4.093, 0.39, 22.814], [7.593, 2.912, 22.622], [1.826, 3.983, 19.969], [1.998, 4.088, 17.54], [4.559, 1.98, 16.67], [0.554, 2.409, 20.416], [4.161, 5.864, 20.197], [3.739, 2.857, 18.375], [7.626, 0.107, 15.57], [0.593, 9.417, 24.205], [7.594, 9.417, 24.203], [9.344, 0.067, 24.634], [9.779, 4.153, 20.651], [5.69, 7.01, 20.963], [5.069, 4.164, 20.466], [7.672, 0.765, 19.734], [7.624, 5.592, 20.08], [7.594, 0.387, 22.816], [9.245, 3.934, 17.443], [0.653, 5.597, 20.118], [9.343, 8.126, 24.572], [0.059, 8.992, 20.609], [8.95, 5.269, 15.85], [7.595, 4.17, 24.202], [6.137, 1.716, 20.827], [9.343, 5.32, 24.632], [4.041, 0.239, 19.736], [0.594, 4.169, 24.209], [2.384, 1.756, 21.066], [5.842, 2.88, 24.574], [0.431, 8.699, 18.715], [0.594, 0.386, 22.814], [0.596, 5.634, 22.816], [2.342, 2.879, 24.579], [9.346, 6.753, 23.103], [4.085, 8.164, 22.62], [9.106, 1.623, 20.991], [4.093, 5.638, 22.815], [7.99, 2.757, 18.971], [7.256, 4.797, 17.527], [0.618, 0.345, 19.969], [8.747, 0.406, 17.894], [7.119, 4.476, 14.989], [8.595, 0.876, 16.342], [2.922, 8.54, 15.536], [5.766, 0.712, 18.066], [5.072, 10.024, 18.869], [1.051, 2.03, 14.877], [8.408, 2.424, 16.269], [3.749, 7.014, 16.895], [6.017, 6.398, 16.127], [2.753, 2.712, 16.058], [4.495, 8.873, 18.083], [6.581, 6.172, 17.566], [2.112, 10.475, 16.934], [0.165, 5.217, 18.214], [7.872, 8.436, 12.87], [4.236, 0.221, 15.692], [9.619, 7.063, 20.84], [2.855, 10.051, 15.597], [0.304, 5.861, 15.015], [2.085, 0.172, 14.436], [5.64, 3.133, 15.636], [4.969, 2.013, 12.113]]}, "structure_after_r2SCAN": {"cell_angstrom": [10.5, 10.5, 30.0], "elements": "O O O O Si O O Si Si Si O O Si O O O O Si Si O O O O O Si Si O Si O O O O O Si Si Si O Si Si Si Si O O O O O O Si O O O O O O O O O O Si Si Si O O Si O O Si O O O Si O O O Hf O O Hf O O O Hf O O Hf O Hf Hf O O O O Hf Hf Hf O O O Hf Hf O O O O O O O Hf Hf Hf Hf O O Hf Hf O O O O Hf O O Hf Hf O Hf O Hf O O O Hf O O O O O O Hf O O O O O O O Gd P O O P Gd O Gd O O O P O O O O O P Gd O O O", "tags": "010010111110011101101110100110101000000001110010011010100001000001101110212112121222212221121112211222222211111112221111121121121212121222221211111111111111111111111111", "positions_angstrom": [[6.782, 2.084, 7.604], [9.548, 8.382, 10.8], [2.41, 1.189, 8.401], [6.141, 0.869, 5.364], [1.807, 5.06, 11.958], [6.708, 7.78, 6.632], [5.395, 7.386, 12.392], [10.402, 0.824, 11.612], [10.186, 5.125, 9.875], [6.544, 8.484, 11.939], [0.516, 4.628, 12.92], [4.824, 8.987, 5.485], [7.979, 6.825, 7.05], [5.066, 4.727, 12.292], [4.605, 6.113, 10.124], [1.108, 5.54, 10.584], [10.348, 5.186, 8.286], [2.431, 0.356, 9.825], [8.474, 7.504, 9.974], [9.706, 1.882, 8.006], [1.34, 0.916, 10.874], [2.546, 5.843, 15.606], [8.89, 5.978, 10.343], [5.014, 4.557, 7.801], [5.226, 0.723, 11.205], [10.426, 5.354, 6.67], [1.465, 5.712, 6.218], [9.721, 3.685, 12.222], [2.138, 9.319, 9.42], [2.702, 5.34, 8.496], [9.899, 3.699, 10.598], [10.083, 3.88, 6.114], [10.268, 2.16, 12.577], [9.359, 0.531, 8.841], [7.016, 2.098, 5.991], [4.957, 0.007, 6.092], [5.346, 5.989, 5.542], [6.513, 0.741, 8.461], [1.21, 9.049, 8.124], [5.143, 7.518, 6.152], [9.977, 2.309, 6.46], [6.988, 7.968, 10.448], [10.112, 10.09, 12.584], [8.346, 4.075, 12.833], [9.336, 6.486, 6.175], [7.905, 10.429, 8.479], [3.822, 0.314, 10.575], [2.366, 6.455, 7.369], [0.948, 1.643, 6.125], [5.873, 9.957, 11.955], [6.154, 1.163, 9.963], [7.331, 5.355, 7.24], [10.34, 7.539, 13.317], [8.602, 1.874, 5.651], [4.122, 3.578, 10.064], [1.222, 7.476, 7.915], [6.362, 3.542, 5.591], [3.753, 7.246, 7.015], [2.174, 0.802, 6.805], [4.513, 6.196, 11.76], [5.979, 4.816, 6.521], [10.334, 9.829, 8.4], [5.356, 10.391, 7.69], [4.13, 4.898, 9.117], [1.809, 9.721, 6.777], [2.934, 6.213, 12.246], [4.243, 3.433, 11.693], [3.577, 0.885, 5.984], [9.324, 0.876, 10.411], [2.663, 3.637, 12.153], [9.519, 8.574, 12.457], [8.545, 7.534, 8.37], [7.682, 5.987, 22.232], [0.344, 2.594, 17.844], [2.43, 7.106, 22.528], [2.371, 6.866, 20.41], [7.666, 7.66, 17.632], [9.432, 1.854, 22.53], [8.826, 9.778, 19.786], [7.68, 8.513, 22.04], [10.23, 0.977, 15.495], [4.18, 4.522, 23.628], [4.172, 3.266, 22.045], [5.931, 8.478, 23.991], [2.43, 1.857, 22.53], [0.617, 4.05, 15.824], [5.932, 7.104, 22.523], [4.18, 9.771, 23.626], [2.433, 5.672, 24.058], [3.144, 6.096, 18.037], [5.513, 6.52, 17.98], [0.678, 8.512, 22.042], [7.623, 7.933, 19.714], [0.482, 0.42, 17.445], [4.277, 2.62, 19.819], [5.934, 5.67, 24.052], [0.679, 3.263, 22.047], [6.422, 9.829, 19.27], [7.569, 4.118, 20.058], [5.932, 1.855, 22.528], [9.432, 3.227, 24.0], [2.428, 8.479, 23.998], [5.931, 0.419, 24.055], [2.432, 0.421, 24.056], [4.18, 0.74, 22.236], [7.68, 3.262, 22.044], [1.88, 4.284, 19.327], [2.28, 4.423, 17.081], [4.694, 2.176, 16.25], [0.625, 2.69, 19.867], [4.314, 6.189, 19.701], [3.925, 3.155, 17.929], [7.723, 0.528, 14.989], [0.681, 9.768, 23.627], [7.682, 9.767, 23.625], [9.432, 0.417, 24.056], [9.81, 4.419, 19.877], [5.795, 7.354, 20.44], [5.321, 4.485, 19.949], [7.787, 1.058, 19.215], [7.728, 5.957, 19.596], [7.682, 0.738, 22.238], [9.423, 4.184, 17.117], [0.692, 5.887, 19.587], [9.43, 8.476, 23.994], [0.195, 9.29, 20.021], [9.093, 5.415, 15.474], [7.683, 4.521, 23.625], [6.238, 2.033, 20.314], [9.43, 5.67, 24.054], [4.172, 0.574, 19.249], [0.682, 4.519, 23.631], [2.475, 2.101, 20.506], [5.93, 3.23, 23.996], [0.511, 9.006, 18.109], [0.682, 0.736, 22.237], [0.683, 5.985, 22.238], [2.43, 3.23, 24.002], [9.433, 7.104, 22.525], [4.172, 8.515, 22.042], [9.228, 1.896, 20.442], [4.18, 5.989, 22.237], [7.983, 3.013, 18.476], [7.425, 5.109, 17.153], [0.757, 0.62, 19.426], [8.805, 0.683, 17.356], [7.23, 4.689, 14.622], [8.698, 1.221, 15.82], [2.892, 8.851, 15.125], [5.919, 0.963, 17.594], [5.197, 10.318, 18.416], [1.251, 2.443, 14.467], [8.582, 2.774, 15.832], [4.01, 7.338, 16.36], [6.234, 6.691, 15.686], [2.98, 3.04, 15.628], [4.598, 9.187, 17.636], [6.795, 6.497, 17.13], [2.172, 10.897, 16.402], [0.335, 5.716, 17.642], [7.897, 8.474, 12.819], [4.334, 0.449, 15.221], [9.731, 7.381, 20.295], [2.92, 10.365, 15.107], [0.442, 6.337, 15.064], [2.222, 0.494, 13.915], [5.789, 3.319, 15.29], [4.94, 2.052, 12.115]]}, "run_times": ["melt and quench of 2 cells with the learned potential PET-MAD, 64 runs (168 atoms): 2,026 to 5,715 s each on 4 vCPUs (AMD EPYC, Intel Xeon).", "r²SCAN relaxation in VASP, 127 runs (168 atoms): 1,042 to 12,945 s each on 16 vCPUs (AMD EPYC, Intel Xeon).", "HSE06 single point in VASP, 4 runs (168 atoms): 2,112 to 3,821 s each on 16 vCPUs (AMD EPYC)."]}